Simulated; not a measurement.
{"formula": "Cs3YU2Te6", "space_group": "C2/m", "property": "band gap", "method": {"name": "HSE06, without phonons or spin–orbit coupling", "program": "dft", "known_error": "We have no test on such magnets, and in our tests on four magnetic dioxides of actinides HSE06 missed the measured gap by 0.3 eV on average."}, "notes": ["The least direct gap is taken within one spin.", "Spin–orbit coupling, which is left out, splits the 5f bands of uranium, and may change this gap markedly.", "HSE06 with spin–orbit coupling isn't set up here for magnets.", "Coordinates of k are in the reciprocal axes of the conventional cell.", "The remaining notes are on the crystal's structure and ground state.", "A partly filled 5f shell has several states in r²SCAN, and a calculation can end in one that is up to 0.1 eV per atom above the lowest, with another gap and another ranking of the magnetic orders.", "The ground state's moments on uranium are the spins alone, without the orbital moments that spin–orbit coupling brings. The real moments on uranium, and their order, may be quite different, or they may vanish.", "r²SCAN+rVV10 can choose the wrong magnetic order, or give one to a crystal that really has none."], "caution": "Some of these results are doubtful; see the notes after them.", "values": {"band_gap_eV": 1.15, "gap_type": "indirect", "valence_top_at": "Γ", "conduction_bottom_at": "zone-boundary point k = (0.5, 0.5, −0.5)", "least_direct_gap_eV": 1.24, "least_direct_gap_at": "zone-boundary point k = (0, 1, 0)", "band_gap_with_spin_orbit_eV": null}, "structure": {"cell": {"a": 7.962, "b": 13.788, "c": 9.26, "beta": 106.66}, "sites": [["Cs", "2a", 0, 0, 0], ["Cs", "4g", 0, 0.331, 0], ["Y", "2d", 0, 0.5, 0.5], ["U", "4h", 0, 0.1664, 0.5], ["Te", "4i", 0.2393, 0, 0.6958], ["Te", "8j", 0.2279, 0.3369, 0.6945]], "relaxed_in": "r²SCAN+rVV10", "starting_structure": "a calculated one from the Alexandria database"}, "ground_state": {"method": "r²SCAN+rVV10", "program": "dft", "energy_above_hull_meV_per_atom": 0, "band_gap_eV": 0.29, "band_gap_with_spin_orbit_eV": 0.0, "magnetic_order": "ferromagnetic", "kind_of_order_is_decided_in_this_method": false}, "notes_on_the_results": {"notes": ["Both edges belong to the majority spin.", "HSE06's state is the lower of two that were found with the d or f orbitals filled differently, by 105 meV per atom.", "The remaining notes are on the crystal's structure and ground state.", "The magnetic order is undecided, since the lowest states are too close to rank with confidence.", "The gap depends on the order: in r²SCAN+rVV10 and on the same k-points, another state, with opposed spins and no net moment, has a gap that is 0.08 eV wider.", "The magnetic order is in doubt, since the runs that ranked the orders may have filled the orbitals differently."]}, "run_times": {"this_property": ["HSE06 single point with band energies, 2 runs (12 atoms, 18 k-points, bands at 5 k-points, spin-polarised): 8.8 to 35 min each on 16 vCPUs.", "PBEsol+U single point, 2 runs (12 atoms, 8 k-points, spin-polarised): 23 to 77 s each on 4 vCPUs (Intel Xeon).", "PBEsol+U search for the lowest filling of the orbitals (12 atoms, 8 k-points, spin-polarised, light settings): 5.4 min on 4 vCPUs (Intel Xeon).", "Together these used 12 vCPU-hours."]}}